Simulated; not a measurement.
{"formula": "Ba2CeUO6", "space_group": "C2/m", "property": "effective masses", "method": {"name": "r²SCAN+U without spin–orbit coupling or phonons, as the bare bands' conductivity masses, averaged over each edge's carriers at 300 K", "program": "The DFT code and BoltzTraP2 26.3.1"}, "notes": ["A carrier's mass is the harmonic mean over directions.", "The distance to the next band is the least at one k-point, among the states within 0.1 eV of the edge.", "A density-of-states mass is that of one band with both spins which would hold as many carriers.", "The moments are held in their order, which a real crystal may have lost at 300 K. Another order, even of nearly the same energy, can halve or double a heavy mass.", "Values are capped at 50 mₑ. A heavier mass is only rough, and the interpolation's noise can make it far too light.", "These masses can depend strongly on the U, and with the same U two codes differed by a quarter in one of our tests. Real carriers in such a crystal may hop as small polarons, which are left out.", "In reality an actinide's 5f bands are much changed by spin–orbit coupling and by correlation, which are left out, so the figures for any edge that is made of them are only a rough guide.", "Coordinates of k are in the reciprocal axes of the conventional cell.", "The remaining notes are on the crystal's structure and ground state.", "The ground state's moments on uranium are the spins alone, without the orbital moments that spin–orbit coupling brings. The real moments on uranium, and their order, may be quite different, or they may vanish.", "In our tests on UO₂, CeO₂ and CeF₃, the gap in r²SCAN+U was about 1 to 3 eV too narrow (against the measured gaps in Chen and Kaltsoyannis, J. Phys. Chem. C 126, 11426, 2022; Lukens et al., Chemical Science, 2023; and Itoh et al., Journal of Luminescence, 2009).", "With spin–orbit coupling a gap in r²SCAN+U is usually too narrow, so it needn't be nearer the real one than the gap without.", "r²SCAN+U can choose the wrong magnetic order, or give one to a crystal that really has none."], "caution": "Some of these results are doubtful; see the notes after them.", "values": {"electron_mass_mₑ": 2.5, "electron_masses_by_direction_mₑ": {"along b": 2.3, "at 12° from a": 2.4, "at 12° from the normal to the ab plane": 3.0}, "electron_density_of_states_mass_mₑ": 2.2, "effective_density_of_conduction_states_at_300_K_per_cm3": 8e+19, "conduction_bottom_at": "zone-boundary point k = (0, 0, 0.5)", "distance_to_the_next_conduction_band_of_its_spin_eV": 0.06, "distance_to_the_conduction_bottom_of_the_other_spin_eV": 0.13, "hole_mass_mₑ": "over 50", "hole_masses_by_direction_mₑ": {"at 6° from c": "over 50", "along b": "over 50", "at 6° from the normal to the bc plane": "over 50"}, "hole_density_of_states_mass_mₑ": 33, "effective_density_of_valence_states_at_300_K_per_cm3": 4.8e+21, "valence_top_at": "Γ", "distance_to_the_next_valence_band_of_its_spin_eV": 2.83, "distance_to_the_valence_top_of_the_other_spin_eV": 1.61}, "structure": {"cell": {"a": 10.81, "b": 6.254, "c": 6.317, "beta": 125.32}, "sites": [["Ba", "4i", 0.2489, 0, 0.7374], ["Ce", "2a", 0, 0, 0], ["U", "2d", 0, 0.5, 0.5], ["O", "4i", 0.2639, 0, 0.1745], ["O", "8j", 0.0508, 0.2596, 0.3144]], "relaxed_in": "r²SCAN+U (U = 1 eV on Ce and 1 eV on uranium)", "starting_structure": "a guess, made by putting other elements into another crystal's structure, and relaxing or resizing it with learned potentials"}, "ground_state": {"method": "r²SCAN+U", "program": "dft", "energy_above_hull_meV_per_atom": 0, "magnetic_order": "ferrimagnetic"}, "notes_on_the_results": {"notes": ["Holes, whose edge lies at Γ: 1400 mₑ at 6° from c, 4800 along b and 6600 at 6° from the normal to the bc plane, with a harmonic mean of 2900. Their density-of-states mass, that of one band with both spins which would hold as many carriers as all their valleys do, is 33.2 mₑ. At the edge's own wavevector, the next band of its spin lies 2.83 eV lower. Among the states within 0.1 eV of the edge, that vertical distance is no smaller. The other spin's edge lies about 1.61 eV lower.", "The gap of these bands, 1.08 eV, is well under HSE06's, 2.72, so their edges may be other states than the real ones, or have other shapes.", "The conduction band may be cerium's 4f, which r²SCAN misplaces.", "The remaining notes are on the crystal's structure and ground state.", "The crystal's relaxation began in space group P-1 with 10 atoms in the primitive cell, and ended within 0.03 Å of the higher symmetry of space group C2/m."], "on_the_method": {"known_error": "We have no test on magnets or on bands as narrow as its holes', whose masses depend strongly on the functional and the U, and whose real carriers often hop as small polarons."}}, "run_times": {"this_property": ["r²SCAN+U single point with band energies, 6 runs (10 atoms, 6×6×6 k-mesh, spin-polarised): from 38 s (bands at 1 k-point) to 59 s (bands at 301 k-points) on 16 vCPUs, summing to 4.8 min.", "BoltzTraP2, band interpolation and Boltzmann transport (10 atoms, 10 bands, 566 irreducible k-points): 14 s on 4 vCPUs (Intel Xeon).", "Together these used 77 vCPU-minutes."]}}